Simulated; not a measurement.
{"formula": "Pd2PtAu", "space_group": "R3m", "property": "Bader charges", "method": {"name": "r²SCAN, with Bader's analysis of the density", "program": "our DFT code", "known_error": "In our tests on over 100 crystals, our DFT code's and VASP's mean charges of an element differed by 0.01 e in the median, and by about 0.3 e at most, in perchlorates, where our DFT code's match a calculation with all the electrons."}, "notes": ["A Bader charge is not an oxidation state: in a salt it's usually smaller, and in an alloy it also counts how the atoms share the space.", "Our own script averages the atoms' charges, and gives any maximum of the density on a bond between two like atoms of a non-metal or metalloid to those atoms.", "Electrons between the atoms, as in an electride, count as an atom's unless the density has a maximum there.", "The values leave out spin–orbit coupling.", "The remaining notes are on the crystal's structure and ground state.", "The magnetic orders were compared without spin–orbit coupling, which is strong on Pt, and can change which is lowest."], "caution": "The crystal's structure or ground state is in some doubt; see the notes after the results.", "structure": {"cell": {"a": 2.79, "c": 27.888}, "sites": [["Pd", "3a", 0, 0, 0], ["Pd", "3a", 0, 0, 0.1642], ["Pt", "3a", 0, 0, 0.4151], ["Au", "3a", 0, 0, 0.5825]], "relaxed_in": "r²SCAN", "starting_structure": "a calculated one from the Alexandria database"}, "values": {"mean_charges_e": {"Pd": 0.07, "Pt": -0.1, "Au": -0.05}, "mean_basin_volumes_Å3": {"Pd": 14.8, "Pt": 16.4, "Au": 16.6}}, "ground_state": {"method": "r²SCAN", "program": "our DFT code", "energy_above_hull_meV_per_atom": 58, "magnetic_order": "ferromagnetic", "kind_of_order_is_decided_in_this_method": false}, "notes_on_the_results": {"notes": ["The remaining notes are on the crystal's structure and ground state.", "The magnetic order is undecided, since the lowest states are too close to rank with confidence. DFT often gives a metal weak moments that the real one lacks, so this one's may not be real.", "Spin–orbit coupling takes the ground state's largest spin moment from 0.33 to 0.18 μB."]}, "run_times": {"this_property": ["Our DFT code, r²SCAN single point with Bader charges (4 atoms, 3,456 k-points, spin-polarised): 49 s on 16 vCPUs (Intel Xeon)."]}}